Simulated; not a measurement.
{"formula": "Cr2NiRh6", "space_group": "C2/m", "property": "plasma frequency and Fermi velocity", "method": {"name": "r²SCAN", "program": "The DFT code and BoltzTraP2 26.3.1", "known_error": "In our tests on 28 metals, its plasma frequencies missed the measured ones by 13% in the median and were mostly too high, most of all in the magnets Fe and FeSn, at 1.7 and 2.6 times the measured."}, "notes": ["BoltzTraP2 interpolated the bands from 11740 irreducible k-points. The sums over the Fermi surface are at 300 K, without spin–orbit coupling. The plasma frequency is Drude's, unscreened. All electrons are taken to have one mean free path λ, which isn't calculated. Correlations that make electrons heavier are left out.", "These are the figures of the magnetic order that is given, and can change much with that order.", "The remaining notes are on the crystal's structure and ground state.", "r²SCAN puts the magnetic metals Cr, Fe and Co too low in energy beside many of their compounds, so one that has been made can seem unstable, most of all where that element is among its competing phases.", "r²SCAN can give a metal moments that are too large, or that the real one lacks, and can choose the wrong order."], "caution": "Some of these results are doubtful; see the notes after them.", "values": {"plasma_frequency_eV": 4.84, "rms_fermi_velocity_1e5_m_per_s": 3.6, "resistivity_times_mean_free_path_1e-16_ohm_m2": 8.31, "lowest_plasma_frequency_eV": 4.5, "highest_plasma_frequency_eV": 5.11, "resistivity_times_mean_free_path_along_best_axis_1e-16_ohm_m2": 7.53, "resistivity_times_mean_free_path_along_worst_axis_1e-16_ohm_m2": 9.35, "spin_polarisation_of_current_percent": 57}, "structure": {"cell": {"a": 8.35, "b": 3.794, "c": 7.952, "beta": 107.45}, "sites": [["Cr", "4i", 0.3338, 0, 0.7812], ["Ni", "2a", 0, 0, 0], ["Rh", "4i", 0.0009, 0, 0.3299], ["Rh", "4i", 0.3322, 0, 0.4429], ["Rh", "4i", 0.3355, 0, 0.1065]], "relaxed_in": "r²SCAN", "starting_structure": "a calculated one from the Alexandria database"}, "ground_state": {"method": "r²SCAN", "program": "dft", "energy_above_hull_meV_per_atom": 64, "magnetic_order": "ferrimagnetic"}, "notes_on_the_results": {"notes": ["The plasma frequency is 5.11 eV along b, 4.89 along a and 4.50 normal to the ab plane, with a root mean square of 4.84.", "The resistivity times λ is 7.53 × 10⁻¹⁶ Ω m² along b, 8.25 at 7° from a and 9.35 at 7° from the normal to the ab plane, with a harmonic mean of 8.31.", "The mean plasma frequency is 4.29 eV for the majority spin and 2.24 eV for the minority spin, which add in squares. In these sums the two spins have 0.62 and 0.30 states per eV and atom, with root-mean-square velocities of 3.90 and 2.91 × 10⁵ m/s. With one relaxation time, the current's spin polarisation is 57%, in favour of the majority spin.", "These figures aren't quite converged: between the two densest k-meshes that were used, the lowest, the middle and the highest plasma frequency differ by 0.15, 0.17 and 0.15 eV, and their root mean square by 3%."]}, "run_times": {"this_property": ["r²SCAN single point with band energies, 44 runs (9 atoms, 768 k-points, spin-polarised): from 27 s (bands at 447 k-points) to 78 s (bands at 470 k-points) on 16 vCPUs, summing to 36 min.", "BoltzTraP2, band interpolation and Boltzmann transport, 3 runs (9 atoms): from 6 s (18 bands, 163 irreducible k-points) to 11 s (19 bands, 1,214 irreducible k-points) on 4 vCPUs (AMD EPYC), summing to 25 s.", "BoltzTraP2, band interpolation and Boltzmann transport, 2 runs (9 atoms, 21 bands): 47 s (4,016 irreducible k-points) and 6.5 min (11,740 irreducible k-points) on 32 vCPUs.", "Together these used 13 vCPU-hours."]}}